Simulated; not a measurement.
{"material": "amorphous Na₂Si₂O₅", "defect": "Cr in place of Si", "method": "These results are calculated by density functional theory, in the hybrid HSE06 unless a key names another functional. The film is modelled by 6 periodic cells, with no surface, which were chosen from 8 for a low energy, a wide gap and few dangling bonds. First the learned potential PET-MAD-S 1.6 quenched them from the melt at about 70 K/ps, with springs to keep hot anions from pairing. r²SCAN then aged each by keeping whichever of over 100 local disturbances lowered it, and r²SCAN+rVV10 relaxed it to zero stress. Plain r²SCAN then relaxed its atoms once more. Each site is a random Si atom of a cell. The film only relaxes about the defect, and isn't melted or annealed with it, so an impurity that was there during growth may be bonded otherwise. Our plane-wave PAW DFT code relaxed each charge at fixed volume and spin, first in r²SCAN (500 eV) from distorted starts and from the neighbouring charges' structures, and then in HSE06 (450 eV) from the best of those, at the k-point (¼, ¼, ¼), with Γ too for the band edges. Spin–orbit coupling and zero-point motion are left out. Charged cells have Kumagai and Oba's correction, and vertical levels that of Gake et al., both in our own code, with the film's dielectric constants from perturbation theory in r²SCAN, at Γ in one to three of its cells.", "known_error": "In our tests, mostly on vacancies, H and main-group guests in oxides and nitrides, a site's thermodynamic level in HSE06 moved by 0.05 eV in VASP at the same structures (root mean square), by 0.2 in a cell four times as large, and by 0.2 with 60% more starts, which moved a mean of six sites by 0.1. Most hardly moved, and a few by 1 eV or more. Those starts moved HSE06's vertical levels by 0.4 eV, and formation energies in both HSE06 and r²SCAN by 0.2, apart from two sites in Si₃N₄. Where we compared them, HSE06's gaps of such cells lay from about 1.5 eV under measured ones (SiO₂ and AlN) to about 1 over (Nb₂O₅), so whether a level near an edge is in a real film's gap isn't settled.", "check_against_measurements": "In HSE06, eleven vertical levels in amorphous oxides were 0.9 eV from measured absorption, photoemission and detrapping energies (root mean square), which misses our bar of 0.6, though an absorption also has the attraction that these leave out. The error in a change was 1.2 eV, against 2.1 for predicting none. HSE06's thermodynamic levels in two silicate glasses failed against redox potentials in melts: under 80% of pairs were in order, and changes were worse than predicting none. A melt compensates each charge and these cells don't, and the errors follow the defect's charge, by about 1 eV for each unit.", "warnings": ["Some of these results are doubtful; see the notes after them."], "definitions": "A level is the Fermi level at which two relaxed charges are equal in energy, whatever barrier lies between them. A vertical level keeps the atoms of its first charge, and has no attraction between electron and hole. Each method's edges are its own highest filled and lowest empty levels of the same cell with nothing added. They can be tail states, and they and the film's own traps can lie on the miscoordinated atoms that a fast quench leaves. U is the level at which a charge gains an electron less that at which it loses one. It is given only at sites where every carrier is on or beside the defect, and the spin on the Cr changes in both steps with no bond between anions made or broken, so its mean needn't be the difference of the mean levels. A carrier counts as spread if under about half of it lies in a sphere of 15 atoms' volume. So small a cell can't hold a shallow, hydrogen-like state. A state with no unpaired electron is spin-restricted. Each method has its own state of each charge, which is the lowest that it found, except that one with a spread carrier has to be 0.7 eV lower to count, and one with a carrier trapped elsewhere 0.5 eV. Charges that weren't tried can be lower, as the film itself can trap further carriers. A bond is any contact within 0.45 Å of the covalent radii's sum that no third atom bridges at over 80°. Formation energies have the Fermi level at the method's own valence edge, and exchange atoms with bcc Cr and Si. They leave out what the glass itself gained, where undoing the defect shows a gain. If the Cr held all the change, its formal valence would be the charge plus 4.", "charges_tried": ["+2", "+1", "0", "−1", "−2"], "sites": 6, "levels": [{"charges": "+2/+1", "above_valence_edge_in_hse06_ev": {"mean": 0.09, "standard_deviation": 0.28, "sites": 6}, "below_conduction_edge_in_hse06_ev": {"mean": 5.13, "standard_deviation": 0.18, "sites": 6}, "above_valence_edge_by_site_in_hse06_ev": [0.4, 0.32, -0.09, 0.01, -0.34, 0.22], "above_valence_edge_where_all_carriers_are_on_or_beside_the_defect_in_hse06_ev": {"mean": 0.31, "standard_deviation": 0.13, "sites": 2}, "above_valence_edge_in_r2scan_ev": {"mean": -0.63, "standard_deviation": 0.55, "sites": 6}, "notes_on_hse06": ["At 4 of the 6 sites a carrier lies mainly on the film's atoms beyond the defect's first neighbours at charge +2, in a trap that the film has anyway or that the defect made.", "At 2 of the 6 sites it lies below the valence edge, so charge +2 is at best metastable."]}, {"charges": "+1/0", "above_valence_edge_in_hse06_ev": {"mean": 1.27, "standard_deviation": 0.58, "sites": 6}, "below_conduction_edge_in_hse06_ev": {"mean": 3.95, "standard_deviation": 0.49, "sites": 6}, "above_valence_edge_by_site_in_hse06_ev": [1.94, 1.27, 0.78, 1.33, 0.45, 1.84], "above_valence_edge_in_r2scan_ev": {"mean": 0.86, "standard_deviation": 0.54, "sites": 6}}, {"charges": "0/−1", "above_valence_edge_in_hse06_ev": {"mean": 3.39, "standard_deviation": 0.45, "sites": 6}, "below_conduction_edge_in_hse06_ev": {"mean": 1.83, "standard_deviation": 0.49, "sites": 6}, "above_valence_edge_by_site_in_hse06_ev": [3.59, 2.8, 3.75, 3.17, 3.06, 3.97], "above_valence_edge_in_r2scan_ev": {"mean": 2.89, "standard_deviation": 0.43, "sites": 6}}, {"charges": "−1/−2", "above_valence_edge_in_hse06_ev": {"mean": 4.99, "standard_deviation": 0.46, "sites": 6}, "below_conduction_edge_in_hse06_ev": {"mean": 0.22, "standard_deviation": 0.51, "sites": 6}, "above_valence_edge_by_site_in_hse06_ev": [5.09, 4.15, 5.15, 5.18, 4.9, 5.49], "above_valence_edge_where_all_carriers_are_on_or_beside_the_defect_in_hse06_ev": {"mean": 4.9, "standard_deviation": 0.43, "sites": 5}, "above_valence_edge_in_r2scan_ev": {"mean": 4.26, "standard_deviation": 0.4, "sites": 6}, "notes_on_hse06": ["At 2 of the 6 sites it lies above the conduction edge, so charge −2 is at best metastable.", "At 1 of the 6 sites a carrier lies mainly on the film's atoms beyond the defect's first neighbours at charge −2, in a trap that the film has anyway or that the defect made."]}], "vertical_levels": [{"from_charge": "+2", "to_charge": "+1", "above_valence_edge_in_hse06_ev": {"mean": 1.81, "standard_deviation": 0.19, "sites": 2}, "below_conduction_edge_in_hse06_ev": {"mean": 3.48, "standard_deviation": 0.05, "sites": 2}, "above_valence_edge_by_site_in_hse06_ev": [1.94, null, null, null, null, 1.68], "notes_on_hse06": ["At 4 of the 6 sites there is no value, as a carrier lay away from the defect, the orbital nearest the gap wasn't the defect's, the changed state wasn't found on it, or a calculation failed. The mean leaves such sites out."]}, {"from_charge": "+1", "to_charge": "+2", "above_valence_edge_in_hse06_ev": {"mean": -1.1, "standard_deviation": 0.01, "sites": 2}, "below_conduction_edge_in_hse06_ev": {"mean": 6.39, "standard_deviation": 0.23, "sites": 2}, "above_valence_edge_by_site_in_hse06_ev": [-1.1, null, null, null, null, -1.1], "notes_on_hse06": ["At 2 of the 6 sites it lies within the valence band.", "At 4 of the 6 sites there is no value, as a carrier lay away from the defect, the orbital nearest the gap wasn't the defect's, the changed state wasn't found on it, or a calculation failed. The mean leaves such sites out."]}, {"from_charge": "+1", "to_charge": "0", "above_valence_edge_in_hse06_ev": {"mean": 2.76, "standard_deviation": 0.64, "sites": 6}, "below_conduction_edge_in_hse06_ev": {"mean": 2.45, "standard_deviation": 0.54, "sites": 6}, "above_valence_edge_by_site_in_hse06_ev": [3.42, 3.0, 2.16, 2.82, 1.82, 3.34]}, {"from_charge": "0", "to_charge": "+1", "above_valence_edge_in_hse06_ev": {"mean": 0.28, "standard_deviation": 0.29, "sites": 3}, "below_conduction_edge_in_hse06_ev": {"mean": 5.0, "standard_deviation": 0.32, "sites": 3}, "above_valence_edge_by_site_in_hse06_ev": [0.45, null, null, -0.06, null, 0.45], "notes_on_hse06": ["At 3 of the 6 sites there is no value, as a carrier lay away from the defect, the orbital nearest the gap wasn't the defect's, the changed state wasn't found on it, or a calculation failed. The mean leaves such sites out.", "At 1 of the 6 sites it lies within the valence band."]}, {"from_charge": "0", "to_charge": "−1", "above_valence_edge_in_hse06_ev": {"mean": 5.35, "standard_deviation": 0.39, "sites": 6}, "below_conduction_edge_in_hse06_ev": {"mean": -0.13, "standard_deviation": 0.33, "sites": 6}, "above_valence_edge_by_site_in_hse06_ev": [6.01, 4.86, 5.46, 5.35, 5.05, 5.36], "notes_on_hse06": ["At 5 of the 6 sites it lies within the conduction band."]}, {"from_charge": "−1", "to_charge": "0", "above_valence_edge_in_hse06_ev": {"mean": 1.4, "standard_deviation": 0.61, "sites": 6}, "below_conduction_edge_in_hse06_ev": {"mean": 3.81, "standard_deviation": 0.68, "sites": 6}, "above_valence_edge_by_site_in_hse06_ev": [1.01, 1.04, 1.45, 1.18, 1.13, 2.59]}, {"from_charge": "−1", "to_charge": "−2", "above_valence_edge_in_hse06_ev": {"mean": 6.41, "standard_deviation": 0.2, "sites": 3}, "below_conduction_edge_in_hse06_ev": {"mean": -1.16, "standard_deviation": 0.07, "sites": 3}, "above_valence_edge_by_site_in_hse06_ev": [6.63, 6.37, null, null, 6.25, null], "notes_on_hse06": ["At 3 of the 6 sites it lies within the conduction band.", "At 3 of the 6 sites there is no value, as a carrier lay away from the defect, the orbital nearest the gap wasn't the defect's, the changed state wasn't found on it, or a calculation failed. The mean leaves such sites out."]}, {"from_charge": "−2", "to_charge": "−1", "above_valence_edge_in_hse06_ev": {"mean": 3.12, "standard_deviation": 0.59, "sites": 5}, "below_conduction_edge_in_hse06_ev": {"mean": 2.11, "standard_deviation": 0.63, "sites": 5}, "above_valence_edge_by_site_in_hse06_ev": [3.34, 2.08, 3.51, 3.42, 3.26, null], "notes_on_hse06": ["At 1 of the 6 sites there is no value, as a carrier lay away from the defect, the orbital nearest the gap wasn't the defect's, the changed state wasn't found on it, or a calculation failed. The mean leaves such sites out."]}], "u_by_charge_in_hse06_ev": {"+1": {"mean": 1.58, "standard_deviation": 0.06, "sites": 2}, "0": {"mean": 2.12, "standard_deviation": 0.57, "sites": 6}, "−1": {"mean": 1.62, "standard_deviation": 0.29, "sites": 5}}, "states_in_hse06": [{"charge": "+2", "sites_by_where_its_carriers_lie": {"some trapped elsewhere in the film": 4, "on or beside the defect": 2}, "sites_where_it_is_the_lowest_of_the_charges_tried_somewhere_in_the_gap": 4, "sites_by_unpaired_electrons": {"2": 4, "0": 2}, "sites_by_element_with_most_spin": {"Cr": 4}, "the_guests_spin_and_bonds_are_of": "the 2 of these sites with no carrier elsewhere", "bonds_of_the_added_Cr": {"O": {"mean_number": 4.5, "mean_length_angstrom": 1.71}}, "formation_energy_in_r2scan_ev": {"mean": 2.88, "standard_deviation": 1.18, "sites": 6}}, {"charge": "+1", "sites_by_where_its_carriers_lie": {"on or beside the defect": 6}, "sites_where_it_is_the_lowest_of_the_charges_tried_somewhere_in_the_gap": 6, "sites_by_unpaired_electrons": {"1": 6}, "sites_by_element_with_most_spin": {"Cr": 6}, "spin_on_the_added_Cr_where_the_state_has_unpaired_electrons": {"mean": 0.99, "standard_deviation": 0.04, "sites": 6}, "bonds_of_the_added_Cr": {"O": {"mean_number": 4.3, "mean_length_angstrom": 1.73}}, "formation_energy_in_r2scan_ev": {"mean": 2.25, "standard_deviation": 0.65, "sites": 6}}, {"charge": "0", "sites_by_where_its_carriers_lie": {"on or beside the defect": 6}, "sites_where_it_is_the_lowest_of_the_charges_tried_somewhere_in_the_gap": 6, "sites_by_unpaired_electrons": {"2": 6}, "sites_by_element_with_most_spin": {"Cr": 6}, "spin_on_the_added_Cr_where_the_state_has_unpaired_electrons": {"mean": 1.85, "standard_deviation": 0.03, "sites": 6}, "bonds_of_the_added_Cr": {"O": {"mean_number": 4.3, "mean_length_angstrom": 1.81}}, "formation_energy_in_r2scan_ev": {"mean": 3.11, "standard_deviation": 0.15, "sites": 6}}, {"charge": "−1", "sites_by_where_its_carriers_lie": {"on or beside the defect": 6}, "sites_where_it_is_the_lowest_of_the_charges_tried_somewhere_in_the_gap": 6, "sites_by_unpaired_electrons": {"3": 6}, "sites_by_element_with_most_spin": {"Cr": 6}, "spin_on_the_added_Cr_where_the_state_has_unpaired_electrons": {"mean": 2.78, "standard_deviation": 0.05, "sites": 6}, "bonds_of_the_added_Cr": {"O": {"mean_number": 4.0, "mean_length_angstrom": 1.88}}, "formation_energy_in_r2scan_ev": {"mean": 6.0, "standard_deviation": 0.31, "sites": 6}}, {"charge": "−2", "sites_by_where_its_carriers_lie": {"on or beside the defect": 5, "some trapped elsewhere in the film": 1}, "sites_where_it_is_the_lowest_of_the_charges_tried_somewhere_in_the_gap": 4, "sites_by_unpaired_electrons": {"4": 5, "2": 1}, "sites_by_element_with_most_spin": {"Cr": 6}, "the_guests_spin_and_bonds_are_of": "the 5 of these sites with no carrier elsewhere", "spin_on_the_added_Cr_where_the_state_has_unpaired_electrons": {"mean": 3.65, "standard_deviation": 0.04, "sites": 5}, "bonds_of_the_added_Cr": {"O": {"mean_number": 3.8, "mean_length_angstrom": 1.99}}, "formation_energy_in_r2scan_ev": {"mean": 10.26, "standard_deviation": 0.67, "sites": 6}}], "film": {"cells": 6, "atoms_in_a_cell": {"Na": 24, "O": 60, "Si": 24}, "atoms_of_all_its_cells_by_number_of_bonds_in_r2scan": {"Na": {"3": 5, "4": 32, "5": 51, "6": 34, "7": 17, "8": 4, "9": 1}, "O": {"2": 53, "3": 131, "4": 137, "5": 37, "6": 2}, "Si": {"4": 142, "5": 2}}, "density_in_r2scan_rvv10_g_per_cm3": 2.48, "static_dielectric_constant_in_r2scan": 5.89, "electronic_dielectric_constant_in_r2scan": 2.27, "gap_in_hse06_ev": 5.22, "gap_in_r2scan_ev": 4.13}, "notes_on_the_results": {"warnings": ["HSE06 often shares a hole between two O in silica, as at five of our six sites of Al there, where spin resonance finds it on one."]}, "run_times": ["a batch of r²SCAN relaxations in our DFT code, 191 runs (108 atoms): 14 to 1,208 s each on 16 vCPUs (AMD EPYC).", "a batch of r²SCAN single points in our DFT code, 6 runs (108 atoms): 8 to 14 s each on 16 vCPUs (AMD EPYC).", "a batch of HSE06 relaxations in our DFT code, 54 runs (108 atoms): 56 to 1,556 s each on 16 vCPUs (AMD EPYC, Intel Xeon).", "a batch of HSE06 single points in our DFT code, 12 runs (108 atoms): 26 to 7,954 s each on 16 vCPUs (AMD EPYC)."]}